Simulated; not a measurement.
{"formula": "YSc3Ga4", "space_group": "P4/mmm", "property": "relaxed structure and formation energy", "method": {"name": "r²SCAN", "program": "dft", "known_error": "On alloys and other crystals with few anions or none in our tests, it missed measured formation enthalpies by 0.05 eV per atom and volumes by 1.5% on average. Its competing phases and elements may have used any of our builds. Put on one zero, their energies agreed within 0.13 meV per atom in nine of ten, but about one magnetic run in fifty ended in another state."}, "notes": ["A learned potential took the relaxation's first steps, and DFT finished it. No distortion of lower symmetry was looked for, except any that an order of spins or orbitals brings, so the crystal may be unstable against one.", "The hull is built from a list of measured and predicted phases of these elements, in the same method. Most of those were relaxed by a learned potential and then loosely by DFT, which in a few left the potential's cell as it was.", "In our tests the cohesive energies of 22 transition metals missed by 0.4 eV per atom on average, and a compound carries its elements' errors in proportion.", "The states at the Fermi level are averaged over about 0.1 eV.", "A label such as Sc1 counts that element's sites, in the structure's order.", "The formation energy is relative to hcp Y (ferromagnetic in r²SCAN, unlike the real metal; the moments lower that metal by about 40 meV per Y atom), hcp Sc (ferromagnetic in r²SCAN, unlike the real metal; the moments lower that metal by about 40 meV per Sc atom) and α-Ga.", "Our list of phases has no other structure of this formula, so none was compared."], "structure": {"cell": {"a": 4.807, "c": 6.806}, "sites": [["Y", "1a", 0, 0, 0], ["Sc", "1b", 0, 0, 0.5], ["Sc", "1c", 0.5, 0.5, 0], ["Sc", "1d", 0.5, 0.5, 0.5], ["Ga", "4i", 0, 0.5, 0.2625]], "relaxed_in": "r²SCAN", "before_relaxation": {"source": "a calculated one from the Alexandria database", "space_group": "P4/mmm", "cell": {"a": 4.836, "c": 6.813}, "sites": [["Y", "1a", 0, 0, 0], ["Sc", "1b", 0, 0, 0.5], ["Sc", "1c", 0.5, 0.5, 0], ["Sc", "1d", 0.5, 0.5, 0.5], ["Ga", "4i", 0, 0.5, 0.2622]]}}, "values": {"formation_energy_eV_per_atom": -0.62, "energy_above_hull_meV_per_atom": 89, "cohesive_energy_eV_per_atom": 4.06, "band_gap_eV": 0.0, "states_at_fermi_level_per_eV_per_atom": 0.42, "unenhanced_sommerfeld_coefficient_mJ_per_K2_per_mol_of_atoms": 0.98, "density_g_per_cm3": 5.31, "volume_Å3_per_atom": 19.66, "magnetic_order": "none", "dimensions_of_bonding": 3, "is_polar": false, "nearest_neighbours_Å": {"Sc–Ga": 2.9, "Y–Ga": 2.99}, "neighbours": {"Y": "8 Ga at 2.99 Å and 6 Sc at 3.40 Å", "Sc1": "8 Ga at 2.90 Å, 4 Sc at 3.40 Å and 2 Y at 3.40 Å", "Sc2": "8 Ga at 2.99 Å, 4 Y at 3.40 Å and 2 Sc at 3.40 Å", "Sc3": "8 Ga at 2.90 Å and 6 Sc at 3.40 Å", "Ga": "6 Sc (4 at 2.90 and 2 at 2.99 Å), 2 Y at 2.99 Å and 1 Ga at 3.23 Å"}, "lowest_mixture_of_other_formulas": [{"formula": "ScGa", "space_group": "Cmcm", "share_of_atoms": 0.5, "formation_energy_eV_per_atom": -0.683, "structure_is_from": "the Materials Project"}, {"formula": "Y2Sc3Ga4", "space_group": "P2_1/c", "share_of_atoms": 0.375, "formation_energy_eV_per_atom": -0.721, "structure_is_from": "Alexandria"}, {"formula": "YGa2", "space_group": "P6/mmm", "share_of_atoms": 0.125, "formation_energy_eV_per_atom": -0.773, "structure_is_from": "the Materials Project"}], "energy_above_that_mixture_meV_per_atom": 89}, "notes_on_the_results": {"notes": ["No lower state came from starting with parallel or opposed spins."]}, "run_times": {"relaxation_and_ground_state": ["The learned potential PET-MAD, first guess at the structure, which DFT may not use (8 atoms): 10 s on 4 vCPUs (Intel Xeon).", "r²SCAN single point, 10 runs: from 6 s (8 atoms, 192 k-points, light settings) to 34 s (16 atoms, 96 k-points, spin-polarised, light settings) on 4 vCPUs (AMD EPYC), summing to 2.5 min.", "r²SCAN single point, 2 runs (16 atoms, spin-polarised, light settings): 13 s (96 k-points) and 20 s (128 k-points) on 16 vCPUs (AMD EPYC).", "r²SCAN relaxation (8 atoms, 256 k-points, 3 steps): 13 s on 4 vCPUs (AMD EPYC).", "r²SCAN single point with band energies (8 atoms, 256 k-points, bands at 149 k-points): 16 s on 4 vCPUs (AMD EPYC).", "Together these used 21 vCPU-minutes."]}}